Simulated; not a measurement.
{"formula": "TbMnO3", "space_group": "Pnma", "property": "the optical frequencies, with the atoms that move in each", "method": {"name": "lattice dynamics at Γ, starting from the crystal as relaxed in vdW-DF-cx", "program": "VASP 6.6.1", "run_in": "vdW-DF-cx", "as_run": ["VASP calculated the vibrations at Γ from displacements in vdW-DF-cx, for the relaxed crystal, in its magnetic order and averaged over that order's domains."], "in_general": "The harmonic frequencies at the zone centre of the primitive cell are calculated in the ground state's own method and magnetic order, for a metal or an insulator. They leave out the longitudinal shift, anharmonicity and the rest of the zone, so they can't show that a crystal is stable. Against 15 or more crystals' measurements, r²SCAN's and HSE06's highest frequency was typically 2 or 3% off, more if soft. Our DFT code gives the force constants, or VASP the forces on displaced atoms, from which our own scripts take them. The scripts impose the crystal's symmetry and the acoustic sum rule, and find the modes.", "caveats": ["Our PAW files hold the 4f electrons of Tb in the core, as those of a trivalent ion, so its 4f moments and levels are left out unless a method treats that shell by name."]}, "structure": {"cell": {"a": 5.828, "b": 7.33, "c": 5.219}, "sites": [["Tb", "4c", 0.0861, 0.25, 0.4792], ["Mn", "4a", 0, 0, 0], ["O", "4c", 0.4685, 0.25, 0.6074], ["O", "8d", 0.1759, 0.5519, 0.7]], "relaxed_in": "vdW-DF-cx", "starting_structure": "a measured one from the Crystallography Open Database"}, "values": {"lowest_optical_vibration_at_Γ_in_cm⁻¹": 84, "highest_vibration_at_Γ_without_the_longitudinal_shift_in_cm⁻¹": 633}, "notes_on_the_results": {"notes": ["VASP calculated the vibrations at Γ from displacements in vdW-DF-cx, for the relaxed crystal, in its magnetic order and averaged over that order's domains.", "Optical vibrations at Γ in cm⁻¹, each with the element that has the largest share of its kinetic energy: 84 (82% Tb), 96 (77% Tb), 112 (97% Tb), 113 (96% Tb), 114 (73% Tb), 139 (96% Tb), 139 (99% Tb), 158 (94% Tb), 165 (99% Tb), 168 (66% Mn), 172 (62% Mn), 183 (38% Mn), 186 (54% Mn), 192 (77% Mn), 200 (59% Mn), 219 (68% Mn), 253 (69% Mn), 256 (51% Mn), 269 (68% Mn), 276 (51% O), 281 (96% O), 286 (99% O), 302 (59% O), 305 (99% O), 315 (100% O), 317 (76% O), 319 (94% O), 321 (82% O), 328 (61% O), 329 (99% O), 330 (99% O), 350 (97% O), 350 (55% O), 366 (97% O), 380 (79% O), 381 (77% Mn), 387 (100% O), 391 (86% O), 433 (100% O), 445 (99% O), 457 (100% O), 457 (100% O), 458 (85% O), 488 (83% O), 496 (100% O), 499 (83% O), 502 (99% O), 510 (98% O), 514 (72% O), 514 (79% O), 541 (78% O), 549 (100% O), 550 (80% O), 572 (100% O), 577 (87% O), 586 (88% O), 633 (99% O). In a polar crystal these are the transverse frequencies.", "Each element's frequency in cm⁻¹, if one of its atoms moved in every primitive cell, all in step, with the other atoms held, as a root mean square over sites and directions: Tb 147, Mn 302 and O 423. The root mean square of all the frequencies at Γ, with the three acoustic ones as zero, is 361 cm⁻¹."]}, "run_times": {"this_calculation": ["VASP, vdW-DF-cx forces in one displaced cell for Γ phonons, 34 runs (40 atoms, 108 k-points, spin-polarised): 38 min to 2.0 h each on 16 vCPUs, summing to 39 h."]}}